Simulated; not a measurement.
{"formula": "Mn6GeSi", "space_group": "P4/mmm", "property": "magnetic moments under pressure", "method": {"name": "r²SCAN, from cells of slightly less and more volume with the shape and atoms relaxed, at 0 K", "program": "dft", "known_error": "In our tests of r²SCAN on three strongly magnetic metals, the net moment's fall with pressure was within 12% of the measured one in two of them, but three times too small in YFe₂, and in 29 crystals whose d ln m/d ln V was 1 or more, another meta-GGA found no magnetic order in half, and typically differed by a factor of two in the rest."}, "notes": ["r²SCAN can give V, Cr or Mn moments that are too large, or that the real metal lacks, and may then make it far too soft. In one test, on ten metals in which a third or more of the atoms were of those elements and had at least 1 μB, three bulk moduli were 24 to 43% below the measured ones, and the rest within 18%.", "The remaining notes are on the crystal's structure and ground state.", "A non-collinear magnetic order, of which none was calculated, may be lower.", "r²SCAN can give a metal moments that are too large, or that the real one lacks, and can choose the wrong order.", "r²SCAN's large moments on Mn made several metals' volumes over 5% too large in our tests."], "caution": "The crystal's structure or ground state is in some doubt; see the notes after the results.", "values": {"log_moment_slope_with_log_volume": 1.1, "hydrostatic_bulk_modulus_GPa": 87.5}, "structure": {"cell": {"a": 3.786, "c": 7.393}, "sites": [["Mn", "1a", 0, 0, 0], ["Mn", "1b", 0, 0, 0.5], ["Mn", "4i", 0, 0.5, 0.2584], ["Ge", "1c", 0.5, 0.5, 0], ["Si", "1d", 0.5, 0.5, 0.5]], "relaxed_in": "r²SCAN", "starting_structure": "a guess, made by putting other elements into another crystal's structure, and relaxing or resizing it with learned potentials"}, "ground_state": {"method": "r²SCAN", "program": "dft", "energy_above_hull_meV_per_atom": 40, "magnetic_order": "ferrimagnetic", "kind_of_order_is_decided_in_this_method": false}, "notes_on_the_results": {"notes": ["With 2% less and more volume (steps of 0.02 in ln V), and the shape and atoms relaxed, in the same magnetic order, the pressure changes by +1.80 and −1.70 GPa, which is a bulk modulus of 87.5 GPa. Each 1% of volume changes a by 0.34% and c by 0.32%.", "The integral of the spin density's size, which is 2.59 μB per atom, changes by −2.29% when squeezed and by +2.10% when stretched, so d ln m/d ln V is 1.10. The net moment changes by −0.092 and +0.088 μB per formula unit.", "The remaining notes are on the crystal's structure and ground state.", "Learned potentials relaxed some other structures of this formula and put them higher, and DFT didn't calculate them, so one may still be lower.", "The magnetic order is undecided, since the lowest states are too close to rank with confidence.", "In its magnetic order, a distortion shifts atoms by up to 0.08 Å, which is averaged out in the structure that is given."]}, "run_times": {"this_property": ["r²SCAN relaxation in a fixed cell, 5 runs (8 atoms, 810 k-points, spin-polarised): from 17 s (1 step) to 41 s (6 steps) on 16 vCPUs (AMD EPYC), summing to 2.7 min."]}}